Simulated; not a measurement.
{"series": "SiH3CH3* → SiH2CH3* + H* on Mo₃Si(110)", "what_changes": "the layer that covers the face", "about": "These values are gathered from the members' own records, and the series may have further members that aren't given here. A pair of members is compared in the methods that have both. The methods disagree on it if two put it in opposite orders, each by more than any stated margin, and it's otherwise too close to tell if one is within that margin. Signs are counted likewise. A percentage is null where the mean size is within the margin. Agreement between methods doesn't show that they're right.", "quantities": [{"quantity": "the top above the free molecule, in eV", "methods_and_checks": ["Plane-wave PAW DFT. rev-vdW-DF2 made the structures and vibrations, from starts that learned potentials proposed, and r²SCAN+rVV10, optB88-vdW and RPBE are single points on those structures. optB88-vdW is close kin to rev-vdW-DF2, so their agreement shows little. RPBE has no dispersion, so it binds large fragments too weakly, to the slab and to each other. A star marks what is adsorbed. Energies are electronic, with no zero-point energy unless they say so. PET-MAD ran with D3 dispersion. A covered cell keeps its whole layer, and no barrier to getting through that is counted. Against 15 barriers of small molecules on Ru, Rh, Ir and NiAl, derived from measurements (three are those of functionals that match molecular beams, one of them RPBE), the mean absolute error was 0.41 eV (46% of the mean size) in rev-vdW-DF2, 0.50 (55%) in r²SCAN+rVV10, 0.35 (39%) in optB88-vdW and 0.16 (18%) in RPBE. On average rev-vdW-DF2 put the 7 from the gas 0.56 eV (77%) too low, the 5 splittings on the surface 0.29 eV (31%) too low and the 3 recombinations 0.28 eV (22%) too high. In rev-vdW-DF2, 29 differences between them of over 0.2 eV (0.87 on average) were 58% off, and 86% had the right sign. So rev-vdW-DF2 missed our pass mark (0.2 eV and 25%, with differences under 50% off and 85% right in sign). RPBE met it. Trends between faces are barely tested. No measured case had a halogen, a precursor or a large ligand, or was on Mo or a silicide. That check is of clean faces. Among spectators only two values were checked, water's binding among O on Ru and CO's barrier to burning among O on Rh (with 0.44 of a layer, against the measured 0.5), and the mean absolute error was 0.18 eV (20% of the mean size) in rev-vdW-DF2, 0.33 (37%) in r²SCAN+rVV10, 0.18 (21%) in optB88-vdW and 0.27 (30%) in RPBE. These are too few for a pass."], "members": [{"member": "none", "rev-vdW-DF2": -1.12, "r²SCAN+rVV10": -1.28, "optB88-vdW": -0.92, "RPBE": -0.44}, {"member": "CO*, 4 in the cell, or 3.0 a nm²", "rev-vdW-DF2": -1.23, "r²SCAN+rVV10": -1.39, "optB88-vdW": -1.04, "RPBE": -0.46}, {"member": "N(CH3)2*, 5 in the cell, or 3.7 a nm²", "note": "Its own record lists doubts. ", "rev-vdW-DF2": -0.61, "r²SCAN+rVV10": -0.74, "optB88-vdW": -0.66, "RPBE": -0.07}, {"member": "PF3*, 5 in the cell, or 3.7 a nm²", "note": "Its own record lists doubts. ", "rev-vdW-DF2": -0.86, "r²SCAN+rVV10": -1.04, "optB88-vdW": -0.72, "RPBE": 0.21}, {"member": "I*, 8 in the cell, or 5.9 a nm²", "note": "Its own record lists doubts. ", "rev-vdW-DF2": 0.21, "r²SCAN+rVV10": 0.14, "RPBE": 1.27}, {"member": "Br*, 10 in the cell, or 7.4 a nm²", "note": "Its own record lists doubts. ", "rev-vdW-DF2": 0.71, "r²SCAN+rVV10": 0.68, "optB88-vdW": 0.82, "RPBE": 1.94}, {"member": "CH3*, 10 in the cell, or 7.4 a nm²", "note": "Its own record lists doubts. ", "rev-vdW-DF2": -0.06, "r²SCAN+rVV10": -0.17, "optB88-vdW": 0.11, "RPBE": 1.32}, {"member": "Cl*, 12 in the cell, or 8.9 a nm²", "note": "On the lowest proposed path DFT couldn't converge this step's saddle, so the barrier is only an estimate, which may be too high or too low. Its own record lists doubts. ", "rev-vdW-DF2": 0.75, "r²SCAN+rVV10": 0.71, "optB88-vdW": 0.85, "RPBE": 2.07}, {"member": "Si*, 12 in the cell, or 8.9 a nm²", "note": "Its own record lists doubts.", "rev-vdW-DF2": -0.04, "r²SCAN+rVV10": -0.02, "optB88-vdW": 0.05, "RPBE": 0.82}, {"member": "C*, 15 in the cell, or 11.1 a nm²", "note": "Its own record lists doubts. ", "rev-vdW-DF2": 0.09, "r²SCAN+rVV10": -0.02, "optB88-vdW": 0.09, "RPBE": 0.79}, {"member": "O*, 23 in the cell, or 17.0 a nm²", "note": "Its own record lists doubts. ", "r²SCAN+rVV10": 0.46, "optB88-vdW": 0.17, "RPBE": 1.6}, {"member": "F*, 24 in the cell, or 17.7 a nm²", "note": "Its own record lists doubts. ", "rev-vdW-DF2": 2.5, "r²SCAN+rVV10": 2.73, "optB88-vdW": 2.26, "RPBE": 3.27}, {"member": "Mo*, 24 in the cell, or 17.7 a nm²", "note": "On the lowest proposed path DFT found no saddle, and its start relaxed straight to the products. Its own record lists doubts.", "rev-vdW-DF2": -1.25, "r²SCAN+rVV10": -1.5, "optB88-vdW": -1.19, "RPBE": -0.49}, {"member": "Si*, 24 in the cell, or 17.7 a nm²", "note": "Its own record lists doubts.", "rev-vdW-DF2": 0.3, "r²SCAN+rVV10": 0.3, "optB88-vdW": 0.29, "RPBE": 0.97}]}]}